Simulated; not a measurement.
{"formula": "La4As2Cl3", "space_group": "P-3m1", "property": "relaxed structure and formation energy", "method": {"name": "r²SCAN+rVV10", "program": "dft", "known_error": "On layered crystals in our tests, it missed measured formation enthalpies by 0.08 eV per atom and volumes by 1.9% on average. Its competing phases and elements may have used any of our builds. Put on one zero, their energies agreed within 0.13 meV per atom in nine of ten, but about one magnetic run in fifty ended in another state."}, "notes": ["The hull is built from a list of measured and predicted phases of these elements, in the same method. Most of those were relaxed by a learned potential and then loosely by DFT, which in a few left the potential's cell as it was.", "The states at the Fermi level are averaged over about 0.1 eV.", "A label such as La1 counts that element's sites, in the structure's order.", "The formation energy is relative to double hcp La, grey As and Cl₂ molecules.", "Our list of phases has no other structure of this formula, so none was compared."], "values": {"formation_energy_eV_per_atom": -2.155, "energy_above_hull_meV_per_atom": 4, "cohesive_energy_eV_per_atom": 5.15, "band_gap_eV": 0.0, "states_at_fermi_level_per_eV_per_atom": 0.47, "unenhanced_sommerfeld_coefficient_mJ_per_K2_per_mol_of_atoms": 1.11, "density_g_per_cm3": 5.24, "volume_Å3_per_atom": 28.59, "magnetic_order": "none", "dimensions_of_bonding": 2, "is_polar": false, "nearest_neighbours_Å": {"La–Cl": 2.96, "La–As": 2.99}, "neighbours": {"La1": "3 Cl at 2.96 Å and 3 As at 2.99 Å [LaCl₃As₃ octahedron]", "La2": "3 As at 2.99 Å and 3 Cl at 3.03 Å [LaAs₃Cl₃ octahedron]", "As": "6 La at 2.99 Å", "Cl1": "6 La at 3.03 Å", "Cl2": "3 La at 2.96 Å"}, "lowest_mixture_of_other_formulas": [{"formula": "La2AsCl", "space_group": "R-3m", "share_of_atoms": 0.444, "formation_energy_eV_per_atom": -1.96, "structure_is_from": "Alexandria"}, {"formula": "La3As2Cl", "space_group": "Immm", "share_of_atoms": 0.333, "formation_energy_eV_per_atom": -1.951, "structure_is_from": "Alexandria"}, {"formula": "LaCl3", "space_group": "P6_3/m", "share_of_atoms": 0.222, "formation_energy_eV_per_atom": -2.871, "structure_is_from": "the Materials Project"}], "energy_above_that_mixture_meV_per_atom": 4}, "structure": {"cell": {"a": 4.291, "c": 16.136}, "sites": [["La", "2c", 0, 0, 0.3156], ["La", "2d", "1/3", "2/3", 0.108], ["As", "2d", "1/3", "2/3", 0.7878], ["Cl", "1a", 0, 0, 0], ["Cl", "2d", "1/3", "2/3", 0.416]], "relaxed_in": "r²SCAN+rVV10", "before_relaxation": {"source": "a calculated one from the Alexandria database", "space_group": "P-3m1", "cell": {"a": 4.309, "c": 17.044}, "sites": [["La", "2c", 0, 0, 0.301], ["La", "2d", "1/3", "2/3", 0.1039], ["As", "2d", "1/3", "2/3", 0.7973], ["Cl", "1a", 0, 0, 0], ["Cl", "2d", "1/3", "2/3", 0.3965]]}}, "notes_on_the_results": {"notes": ["DFT reaches this structure both by itself and after a learned potential has taken the relaxation's first steps. No distortion of lower symmetry was looked for, except any that an order of spins or orbitals brings, so the crystal may be unstable against one.", "Through its 3 As and 3 Cl, La1 shares edges with 9 La, and corners with 3 La (La–As–La 180°). Through its 3 As and 3 Cl, La2 shares edges with 12 La, and corners with 6 La (La–As/Cl–La 180°).", "The strongest bonds, judged by their lengths, form layers, and the shortest contact between those is Cl–Cl at 3.67 Å.", "No lower state came from starting with parallel or opposed spins."]}, "run_times": {"relaxation_and_ground_state": ["The learned potential PET-MAD, first guess at the structure, which DFT may not use (9 atoms): 13 s on 4 vCPUs (AMD EPYC).", "r²SCAN+rVV10 single point, 4 runs (9 atoms): from 11 s (36 k-points, spin-polarised) to 13 s (256 k-points, light settings) on 4 vCPUs (Intel Xeon), summing to 48 s.", "r²SCAN+rVV10 single point, 7 runs (spin-polarised, light settings): from 7 s (9 atoms, 192 k-points) to 23 s (18 atoms, 128 k-points) on 16 vCPUs (Intel Xeon), summing to 95 s.", "r²SCAN+rVV10 relaxation, 4 runs (9 atoms): from 8 s (225 k-points, 6 steps) to 14 s (98 k-points, 6 steps) on 16 vCPUs, summing to 41 s.", "r²SCAN+rVV10 single point with band energies (9 atoms, 225 k-points, bands at 111 k-points): 8 s on 16 vCPUs (Intel Xeon).", "Together these used 42 vCPU-minutes."]}}